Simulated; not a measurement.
{"series": "Guests making the same hops into vacancies of amorphous Ir₄₅Ta₅₅, in which only the guest changes", "guest": "Rh", "host": "amorphous Ir₄₅Ta₅₅", "what": "One Rh atom on a site of Ir or Ta, hopping into a vacancy of that site's element beside it. A real glass needn't diffuse by vacancies, which can close up, above all when it's warm.", "method": "Plane-wave PAW DFT in our DFT code, in neutral cells at the host's own lattice, with a Gaussian smearing of 0.1 eV and no vibrational terms. r²SCAN relaxed the atoms to about 0.025 eV/Å, and ran climbing-image elastic bands to 0.06, at the one k-point (¼, ¼, ¼) and without the program's default test that a top has only one unstable direction. Its energies are single points with a search for lower electronic states, on a shifted 2×2×2 mesh, with a smooth cutoff centred on 570 eV, and are extrapolated to no smearing. PBEsol and RPBE have the same structures, scaled to the host's volume in that functional, with no relaxation or search of their own, so a very low barrier can come out negative. They start from r²SCAN's state, or for a foreign guest from V to Ni afresh, with a moment on it.", "search": "The learned potential PET-MAD-S 1.6 tried 24 random vacancies, each with up to three of its nearest like atoms. 20 stayed open at both ends of a hop with a barrier, and each took its easiest such hop. r²SCAN ran 12 of them for the host's own atom, and these are among those that it confirmed. So they aren't a fair sample of all its sites, and probably favour that atom over a guest. A guest starts from that atom's band. The potential also relaxed three bowed paths for it, and r²SCAN ran the lowest that went another way, if that was about as low. Other neighbours' hops, and the vacancy's way back round the guest, weren't tried.", "definitions": "The substitution energy is that of exchanging a host atom for the guest, with both elements as reservoirs. It and the binding count from any lower state to which the host relaxed once its atom was put back (host_settled_by_eV). A vacancy's formation energy is against its own element too. The binding is positive where the guest makes the vacancy cheaper to form. The barrier is the path's top over its start. The activation over the host's own atom is the guest's barrier, less that atom's on the same hop and less the binding. An element's reference is its crystal, relaxed in each functional: face-centred cubic Rh; face-centred cubic Ir; body-centred cubic Ta. A rate is (kT/h) exp(−barrier/kT), with that prefactor assumed, for a guest that is already at the start. It ignores the hop back, and so is no rate of diffusion. Neighbours lie within 0.45 Å of the sum of the two covalent radii. Charges and volumes are Bader's, and are null where the program warned of unstable basins at or beside the guest, and for Be, whose charges proved erratic. Moments are Hirshfeld's, and in a host that is otherwise no magnet a small one on the cell alone may be an artefact. atoms_near lists those within 3.6 Å of the guest, by their x, y and z from it in Å. band is at the one k-point, and gives each image's distance of the guest from its start in Å, and its energy in eV. Of the other bands, an unfinished one was usually stopped as too high, so its top is no saddle, and one to no well ends under 0.05 eV below its top. band's_warnings are the program's own codes. estimated_change_at_a_relaxed_volume_eV comes from the pressures and the bulk modulus, and isn't included in any value.", "lab_check": "This missed its check. In 14 cases in glasses of metals alone, changes between guests in the main method's mean activation over the host's own atom were set against those in measured activation energies of diffusion (Hahn et al., 1987; Dörner and Mehrer, 1991; Sharma et al., 1994; Faupel et al., 2003). They were off by a mean of 0.28 eV, or 99% of their measured size, and 3 of the 6 over 0.3 eV had the right sign. No barrier, binding, substitution energy or vacancy's energy was checked by itself.", "known_errors": "Sites differ, and one guest's barriers in one host scatter by a median 60% of their mean. A missed path leaves a barrier too high. Twice as many bowed paths from another seed moved 48 barriers by a mean of 0.000 eV (0.0% of their mean size). Going from the one k-point to the mesh moved 1309 barriers of voids and vacancies by a mean of 0.05 eV (5% of their mean size), and a 3×3×3 mesh then moved 16 voids' barriers by a mean of 0.02 eV (1% of their mean size). VASP's r²SCAN, on the same structures, differed from 23 barriers by a mean of 0.005 eV (0.5% of their mean size). The test of a top's order left 13 voids' barriers unchanged, 12 of them in metallic glasses. Three more, in trial cells of nitrides, gave no comparison, as the repeat found a lower start. No larger cell was tried.", "the_host": {"cells": "3 periodic cells with no surface, chosen from four or five for a low energy and no strong Bragg peak, though so small a cell can be partly ordered or demixed. Learned potentials quenched them from the melt (NEP89, under 1 GPa, at about 40 and 100 K/ps; PET-MAD-S 1.6 at about 70 K/ps). The learned PET-MAD-S 1.6 annealed each briefly and kept whichever of 630 or more local disturbances, swaps of unlike atoms among them, lowered it, and r²SCAN relaxed it to about zero stress. Such a glass can still settle further, and a deposited film can be more porous, less pure or crystalline.", "atoms_in_a_cell": {"Ir": 45, "Ta": 55}, "in_r²SCAN_without_spin": {"density_g_cm3": 18.39, "one_cell's_rough_bulk_modulus_GPa": 260, "states_at_the_Fermi_level_per_eV_and_atom": 0.63, "mean_Bader_charges_e": {"Ir": -1.43, "Ta": 1.17}}}, "over_the_hops": {"on_Ir_sites": {"substitution_energy_eV": {"count": 2, "mean": {"r²SCAN": 0.15, "PBEsol": 0.09, "RPBE": 0.12}, "r²SCAN's_range": [0.13, 0.17], "r²SCAN's_standard_error": 0.02, "methods'_agreement_beyond_0.05_eV": {"on_each_member's_sign": {"agree": 2, "disagree": 0}, "on_each_pair's_order": {"agree": 0, "disagree": 0, "too_close_to_tell": 1}}}, "binding_to_the_vacancy_eV": {"count": 2, "mean": {"r²SCAN": -0.06, "PBEsol": -0.05, "RPBE": -0.05}, "r²SCAN's_range": [-0.12, 0.0], "r²SCAN's_standard_error": 0.06, "methods'_agreement_beyond_0.05_eV": {"on_each_member's_sign": {"agree": 1, "disagree": 0, "too_close_to_tell": 1}, "on_each_pair's_order": {"agree": 1, "disagree": 0}}}, "barrier_eV": {"count": 2, "mean": {"r²SCAN": 0.9, "PBEsol": 1.0, "RPBE": 0.83}, "r²SCAN's_range": [0.63, 1.17], "r²SCAN's_standard_error": 0.27, "methods'_agreement_beyond_0.05_eV": {"on_each_member's_sign": {"agree": 2, "disagree": 0}, "on_each_pair's_order": {"agree": 1, "disagree": 0}}}, "activation_over_the_host's_own_atom_eV": {"count": 2, "mean": {"r²SCAN": -0.1, "PBEsol": -0.1, "RPBE": -0.1}, "r²SCAN's_range": [-0.18, -0.03], "r²SCAN's_standard_error": 0.08, "methods'_agreement_beyond_0.05_eV": {"on_each_member's_sign": {"agree": 1, "disagree": 0, "too_close_to_tell": 1}, "on_each_pair's_order": {"agree": 1, "disagree": 0}}}}, "on_Ta_sites": {"substitution_energy_eV": {"count": 2, "mean": {"r²SCAN": -0.39, "PBEsol": -0.42, "RPBE": -0.38}, "r²SCAN's_range": [-0.49, -0.28], "r²SCAN's_standard_error": 0.1, "methods'_agreement_beyond_0.05_eV": {"on_each_member's_sign": {"agree": 2, "disagree": 0}, "on_each_pair's_order": {"agree": 1, "disagree": 0}}}, "binding_to_the_vacancy_eV": {"count": 2, "mean": {"r²SCAN": -0.73, "PBEsol": -0.74, "RPBE": -0.66}, "r²SCAN's_range": [-0.86, -0.6], "r²SCAN's_standard_error": 0.13, "methods'_agreement_beyond_0.05_eV": {"on_each_member's_sign": {"agree": 2, "disagree": 0}, "on_each_pair's_order": {"agree": 1, "disagree": 0}}}, "barrier_eV": {"count": 2, "mean": {"r²SCAN": 0.51, "PBEsol": 0.51, "RPBE": 0.47}, "r²SCAN's_range": [0.16, 0.86], "r²SCAN's_standard_error": 0.35, "methods'_agreement_beyond_0.05_eV": {"on_each_member's_sign": {"agree": 2, "disagree": 0}, "on_each_pair's_order": {"agree": 1, "disagree": 0}}}, "activation_over_the_host's_own_atom_eV": {"count": 2, "mean": {"r²SCAN": 0.69, "PBEsol": 0.8, "RPBE": 0.62}, "r²SCAN's_range": [0.66, 0.72], "r²SCAN's_standard_error": 0.03, "methods'_agreement_beyond_0.05_eV": {"on_each_member's_sign": {"agree": 2, "disagree": 0}, "on_each_pair's_order": {"agree": 1, "disagree": 0}}}}}, "hops": [{"hop": 1, "cell": 1, "between_sites_of": "Ta", "barrier_eV": {"r²SCAN": 0.16, "PBEsol": 0.2, "RPBE": 0.15}, "end_over_start_eV": {"r²SCAN": -0.14, "PBEsol": -0.08, "RPBE": -0.11}, "substitution_energy_eV": {"r²SCAN": -0.49, "PBEsol": -0.52, "RPBE": -0.48}, "binding_to_the_vacancy_eV": {"r²SCAN": -0.86, "PBEsol": -0.91, "RPBE": -0.78}, "activation_over_the_host's_own_atom_eV": {"r²SCAN": 0.72, "PBEsol": 0.9, "RPBE": 0.67}, "barrier_of_the_host's_own_atom_eV": {"r²SCAN": 0.3, "PBEsol": 0.21, "RPBE": 0.27}, "vacancy's_formation_energy_with_no_guest_eV": {"r²SCAN": 1.76, "PBEsol": 1.9, "RPBE": 1.63}, "log10_of_the_hop's_rate_per_s": {"100 °C": {"r²SCAN": 10.7, "PBEsol": 10.2, "RPBE": 10.8, "spread": 0.6}, "400 °C": {"r²SCAN": 11.9, "PBEsol": 11.6, "RPBE": 12.0, "spread": 0.4}}, "in_r²SCAN": {"with_no_vacancy": {"distance_from_the_site_Å": 0.0, "neighbours": {"Ir": {"count": 5, "shortest_Å": 2.59, "mean_Å": 2.68}, "Ta": {"count": 6, "shortest_Å": 2.55, "mean_Å": 2.86}}, "charge_e": -0.7, "volume_Å³": 15.9, "moment_μB": 0.0}, "at_the_start": {"neighbours": {"Ir": {"count": 6, "shortest_Å": 2.59, "mean_Å": 2.8}, "Ta": {"count": 4, "shortest_Å": 2.69, "mean_Å": 2.91}}, "charge_e": -0.38, "volume_Å³": 17.9, "moment_μB": 0.0, "atoms_near": "Ir -0.53 1.70 1.89; Ir 1.08 1.85 -1.60; Ta -1.48 -2.15 0.65; Ir -0.24 -0.96 2.58; Ta 2.64 -0.09 -0.88; Ir 1.25 -2.43 -0.78; Ta -2.77 0.47 0.56; Ir -1.37 2.46 -0.72; Ir 2.05 2.02 0.85; Ta 2.35 -0.06 2.30; Ta -1.13 -2.67 -2.12"}, "at_the_top": {"neighbours": {"Ir": {"count": 6, "shortest_Å": 2.75, "mean_Å": 2.9}, "Ta": {"count": 4, "shortest_Å": 2.59, "mean_Å": 2.88}}, "charge_e": -0.38, "volume_Å³": 18.3, "moment_μB": 0.0, "atoms_near": "Ta -1.07 -2.12 1.02; Ta -2.39 0.60 0.98; Ir 1.58 1.92 -1.18; Ir -0.06 1.73 2.16; Ir -0.91 2.60 -0.41; Ir 1.65 -2.36 -0.46; Ir 0.28 -0.87 2.85; Ta 3.01 -0.06 -0.46; Ir -2.77 -1.19 -0.97; Ta -0.69 -2.59 -1.78; Ir 2.60 2.12 1.24"}, "moving_most_across_the_top": "the guest", "at_the_end": {"neighbours": {"Ir": {"count": 6, "shortest_Å": 2.73, "mean_Å": 2.92}, "Ta": {"count": 4, "shortest_Å": 2.7, "mean_Å": 2.88}}, "charge_e": -0.4, "volume_Å³": 18.4, "moment_μB": 0.0}, "jump_Å": 1.37, "neighbours_left_behind": 4, "other_atoms_that_moved_over_1_Å": [], "band": [[0.0, 0.0], [0.3, 0.06], [0.6, 0.16], [0.8, 0.08], [1.1, -0.08], [1.3, -0.14], [1.4, -0.17]], "moved_with_spin": false, "rise_in_the_cell's_pressure_from_start_to_top_GPa": -0.03, "estimated_change_at_a_relaxed_volume_eV": {"barrier": 0.0}}}, {"hop": 2, "cell": 1, "between_sites_of": "Ta", "barrier_eV": {"r²SCAN": 0.86, "PBEsol": 0.81, "RPBE": 0.78}, "end_over_start_eV": {"r²SCAN": 0.11, "PBEsol": 0.17, "RPBE": 0.16}, "substitution_energy_eV": {"r²SCAN": -0.28, "PBEsol": -0.33, "RPBE": -0.29}, "binding_to_the_vacancy_eV": {"r²SCAN": -0.6, "PBEsol": -0.58, "RPBE": -0.54}, "activation_over_the_host's_own_atom_eV": {"r²SCAN": 0.66, "PBEsol": 0.71, "RPBE": 0.58}, "barrier_of_the_host's_own_atom_eV": {"r²SCAN": 0.8, "PBEsol": 0.68, "RPBE": 0.75}, "vacancy's_formation_energy_with_no_guest_eV": {"r²SCAN": 2.48, "PBEsol": 2.58, "RPBE": 2.29}, "log10_of_the_hop's_rate_per_s": {"100 °C": {"r²SCAN": 1.3, "PBEsol": 1.9, "RPBE": 2.3, "spread": 1.0}, "400 °C": {"r²SCAN": 6.7, "PBEsol": 7.1, "RPBE": 7.3, "spread": 0.6}}, "in_r²SCAN": {"with_no_vacancy": {"distance_from_the_site_Å": 0.1, "neighbours": {"Ir": {"count": 4, "shortest_Å": 2.68, "mean_Å": 2.75}, "Ta": {"count": 8, "shortest_Å": 2.65, "mean_Å": 2.85}}, "charge_e": -0.98, "volume_Å³": 16.9, "moment_μB": 0.0}, "at_the_start": {"neighbours": {"Ir": {"count": 4, "shortest_Å": 2.68, "mean_Å": 2.79}, "Ta": {"count": 7, "shortest_Å": 2.63, "mean_Å": 2.87}}, "charge_e": -0.81, "volume_Å³": 18.4, "moment_μB": 0.0, "atoms_near": "Ta 0.54 2.54 0.44; Ta -1.91 1.31 -1.26; Ir 1.98 -0.93 -1.54; Ir -1.36 1.48 1.81; Ta 1.71 -1.91 1.09; Ir -0.63 -1.30 2.38; Ta 2.67 0.85 0.30; Ir -0.57 -0.76 -2.83; Ta 0.94 1.64 -2.32; Ta -2.89 -0.43 0.98; Ta 1.24 0.63 2.78"}, "at_the_top": {"neighbours": {"Ir": {"count": 3, "shortest_Å": 2.69, "mean_Å": 2.79}, "Ta": {"count": 5, "shortest_Å": 2.64, "mean_Å": 2.91}}, "charge_e": -0.61, "volume_Å³": 19.5, "moment_μB": 0.0, "atoms_near": "Ta -2.10 0.77 1.39; Ir 0.15 0.47 -2.65; Ta -2.28 -0.33 -1.49; Ta -0.96 2.41 -0.90; Ir 0.33 -0.09 2.77; Ta 2.51 -0.55 1.26; Ir 2.56 0.61 -1.17; Ir -0.43 2.64 2.09; Ir 1.77 -2.92 0.09; Ta 2.14 -1.72 -2.24; Ir -0.85 -2.09 -2.78"}, "moving_most_across_the_top": "the guest", "at_the_end": {"neighbours": {"Ir": {"count": 4, "shortest_Å": 2.82, "mean_Å": 2.92}, "Ta": {"count": 6, "shortest_Å": 2.66, "mean_Å": 2.93}}, "charge_e": -0.71, "volume_Å³": 19.3, "moment_μB": 0.0}, "jump_Å": 2.94, "neighbours_left_behind": 8, "other_atoms_that_moved_over_1_Å": [], "band": [[0.0, 0.0], [0.2, 0.21], [0.9, 0.62], [1.5, 0.79], [2.1, 0.63], [2.5, 0.45], [2.9, 0.06]], "moved_with_spin": false, "rise_in_the_cell's_pressure_from_start_to_top_GPa": -0.48, "estimated_change_at_a_relaxed_volume_eV": {"barrier": -0.04}}}, {"hop": 3, "cell": 2, "between_sites_of": "Ir", "barrier_eV": {"r²SCAN": 1.17, "PBEsol": 1.31, "RPBE": 1.06}, "end_over_start_eV": {"r²SCAN": -0.62, "PBEsol": -0.44, "RPBE": -0.63}, "substitution_energy_eV": {"r²SCAN": 0.13, "PBEsol": 0.07, "RPBE": 0.1}, "binding_to_the_vacancy_eV": {"r²SCAN": -0.12, "PBEsol": -0.1, "RPBE": -0.1}, "activation_over_the_host's_own_atom_eV": {"r²SCAN": -0.03, "PBEsol": -0.03, "RPBE": -0.02}, "barrier_of_the_host's_own_atom_eV": {"r²SCAN": 1.31, "PBEsol": 1.44, "RPBE": 1.19}, "vacancy's_formation_energy_with_no_guest_eV": {"r²SCAN": 3.1, "PBEsol": 3.02, "RPBE": 2.92}, "log10_of_the_hop's_rate_per_s": {"100 °C": {"r²SCAN": -2.9, "PBEsol": -4.8, "RPBE": -1.4, "spread": 3.4}, "400 °C": {"r²SCAN": 4.4, "PBEsol": 3.3, "RPBE": 5.2, "spread": 1.9}}, "in_r²SCAN": {"with_no_vacancy": {"distance_from_the_site_Å": 0.0, "neighbours": {"Ir": {"count": 6, "shortest_Å": 2.65, "mean_Å": 2.81}, "Ta": {"count": 6, "shortest_Å": 2.67, "mean_Å": 2.79}}, "charge_e": -0.76, "volume_Å³": 16.1, "moment_μB": 0.0}, "at_the_start": {"neighbours": {"Ir": {"count": 5, "shortest_Å": 2.68, "mean_Å": 2.83}, "Ta": {"count": 6, "shortest_Å": 2.6, "mean_Å": 2.76}}, "charge_e": -0.98, "volume_Å³": 17.9, "moment_μB": 0.0, "atoms_near": "Ta -1.02 -0.80 -2.25; Ir 1.24 2.27 0.70; Ta -2.64 0.51 -0.01; Ta 1.17 1.51 -1.90; Ta 2.54 -0.70 0.58; Ir -1.88 -1.89 0.46; Ir 0.07 -1.86 2.14; Ir -1.08 2.58 -0.71; Ta 0.89 0.48 2.74; Ta 0.68 -2.84 -0.41; Ir -1.21 1.92 1.99"}, "at_the_top": {"neighbours": {"Ir": {"count": 2, "shortest_Å": 3.06, "mean_Å": 3.12}, "Ta": {"count": 8, "shortest_Å": 2.49, "mean_Å": 2.91}}, "charge_e": -1.25, "volume_Å³": 20.2, "moment_μB": 0.0, "atoms_near": "Ta 0.14 2.28 -1.00; Ta -2.13 -0.32 -1.37; Ta -0.08 -2.46 0.76; Ta 1.83 -0.26 1.80; Ta 2.19 -0.69 -1.48; Ir 0.29 2.58 1.63; Ir -2.55 -1.27 1.41; Ta 0.03 0.34 -3.40; Ta 0.01 -2.68 -2.11; Ta 2.82 2.04 0.56; Ir -0.74 -1.31 3.22"}, "moving_most_across_the_top": "the guest", "at_the_end": {"neighbours": {"Ir": {"count": 1, "shortest_Å": 2.85, "mean_Å": 2.85}, "Ta": {"count": 10, "shortest_Å": 2.57, "mean_Å": 2.91}}, "charge_e": -1.54, "volume_Å³": 20.8, "moment_μB": 0.0}, "jump_Å": 2.61, "neighbours_left_behind": 7, "other_atoms_that_moved_over_1_Å": [], "band": [[0.0, 0.0], [0.0, 0.08], [0.1, 0.06], [0.1, 0.11], [0.5, 0.32], [0.9, 0.77], [1.5, 1.13], [2.0, 0.78], [2.5, -0.17], [2.6, -0.53], [2.6, -0.58]], "moved_with_spin": false, "rise_in_the_cell's_pressure_from_start_to_top_GPa": 0.79, "estimated_change_at_a_relaxed_volume_eV": {"barrier": 0.04}}}, {"hop": 4, "cell": 3, "between_sites_of": "Ir", "barrier_eV": {"r²SCAN": 0.63, "PBEsol": 0.68, "RPBE": 0.59}, "end_over_start_eV": {"r²SCAN": 0.24, "PBEsol": 0.25, "RPBE": 0.23}, "substitution_energy_eV": {"r²SCAN": 0.17, "PBEsol": 0.11, "RPBE": 0.14}, "binding_to_the_vacancy_eV": {"r²SCAN": 0.0, "PBEsol": 0.01, "RPBE": 0.0}, "activation_over_the_host's_own_atom_eV": {"r²SCAN": -0.18, "PBEsol": -0.16, "RPBE": -0.18}, "barrier_of_the_host's_own_atom_eV": {"r²SCAN": 0.81, "PBEsol": 0.84, "RPBE": 0.77}, "vacancy's_formation_energy_with_no_guest_eV": {"r²SCAN": 2.31, "PBEsol": 2.32, "RPBE": 2.15}, "log10_of_the_hop's_rate_per_s": {"100 °C": {"r²SCAN": 4.4, "PBEsol": 3.6, "RPBE": 4.9, "spread": 1.3}, "400 °C": {"r²SCAN": 8.4, "PBEsol": 8.0, "RPBE": 8.7, "spread": 0.7}}, "in_r²SCAN": {"with_no_vacancy": {"distance_from_the_site_Å": 0.0, "neighbours": {"Ir": {"count": 4, "shortest_Å": 2.7, "mean_Å": 2.83}, "Ta": {"count": 7, "shortest_Å": 2.58, "mean_Å": 2.82}}, "charge_e": -0.97, "volume_Å³": 17.6, "moment_μB": 0.0}, "at_the_start": {"neighbours": {"Ir": {"count": 3, "shortest_Å": 2.68, "mean_Å": 2.8}, "Ta": {"count": 8, "shortest_Å": 2.6, "mean_Å": 2.91}}, "charge_e": -0.99, "volume_Å³": 18.6, "moment_μB": 0.0, "atoms_near": "Ta 1.83 0.81 1.66; Ta 0.51 0.69 -2.49; Ta -1.00 1.73 1.75; Ta -2.06 1.14 -1.22; Ir -0.16 -0.81 2.55; Ir -1.03 -1.46 -2.09; Ta -0.43 -2.72 0.37; Ir 2.27 1.75 -0.79; Ta 0.14 3.18 -0.43; Ta 3.14 -0.94 -0.32; Ta -3.14 0.00 1.36"}, "at_the_top": {"neighbours": {"Ir": {"count": 3, "shortest_Å": 2.73, "mean_Å": 3.01}, "Ta": {"count": 8, "shortest_Å": 2.44, "mean_Å": 2.96}}, "charge_e": -0.85, "volume_Å³": 19.3, "moment_μB": 0.0, "atoms_near": "Ta 2.37 0.43 0.37; Ta -1.72 -1.55 1.10; Ir -2.21 -0.04 -1.61; Ta 0.98 -1.19 2.43; Ta -0.63 2.05 -1.95; Ta 0.64 2.19 2.04; Ir 1.86 1.12 -2.17; Ta 1.55 -1.66 -2.24; Ir -1.30 0.60 2.88; Ta 0.71 -3.17 0.04; Ir 1.20 3.07 -0.35; Ta -1.22 -2.51 -1.97"}, "moving_most_across_the_top": "the guest", "at_the_end": {"neighbours": {"Ir": {"count": 3, "shortest_Å": 2.73, "mean_Å": 2.94}, "Ta": {"count": 7, "shortest_Å": 2.49, "mean_Å": 2.78}}, "charge_e": -0.97, "volume_Å³": 18.7, "moment_μB": 0.0}, "jump_Å": 2.52, "neighbours_left_behind": 7, "other_atoms_that_moved_over_1_Å": [], "band": [[0.0, 0.0], [0.3, 0.08], [0.8, 0.19], [1.2, 0.38], [1.8, 0.61], [2.4, 0.3], [2.5, 0.24]], "moved_with_spin": false, "rise_in_the_cell's_pressure_from_start_to_top_GPa": 0.17, "estimated_change_at_a_relaxed_volume_eV": {"barrier": 0.01}}}], "run_times": ["r²SCAN relaxations and elastic bands in our DFT code, for a hop into a vacancy, 3 runs (99 atoms): 33 to 50 s each on one H200.", "searches for lower electronic states, and single points in r²SCAN, PBEsol and RPBE, in our DFT code, 10 runs (99 to 100 atoms): 58 to 178 s each on one H200.", "a search for paths on the learned potential PET-MAD-S 1.6, 4 runs (99 atoms): 267 to 713 s each on 4 vCPUs (AMD EPYC, Intel Xeon).", "r²SCAN relaxations and elastic bands in our DFT code, for a hop into a vacancy, 4 runs (99 atoms): 818 to 1,321 s each on 16 vCPUs (AMD EPYC).", "r²SCAN relaxations in our DFT code, of a guest on the host's site, 4 runs (100 atoms): 229 to 416 s each on 8 vCPUs (AMD EPYC).", "searches for lower electronic states, and single points in r²SCAN, PBEsol and RPBE, in our DFT code, 4 runs (100 atoms): 2,364 to 2,635 s each on 16 vCPUs (AMD EPYC).", "r²SCAN relaxations and elastic bands in our DFT code, for a hop into a vacancy (99 atoms): 38 s on one H100.", "r²SCAN relaxation of an element's crystal in our DFT code, 3 runs (1 atoms): 9 to 21 s each on 8 vCPUs (AMD EPYC).", "PBEsol relaxation of an element's crystal in our DFT code, 3 runs (1 atoms): 7 to 16 s each on 8 vCPUs (AMD EPYC, Intel Xeon).", "RPBE relaxation of an element's crystal in our DFT code, 3 runs (1 atoms): 7 to 20 s each on 8 vCPUs (AMD EPYC).", "searches for lower electronic states, and single points in r²SCAN, PBEsol and RPBE, in our DFT code (100 atoms): 60 s on one H100."]}